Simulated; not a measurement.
{"material": "amorphous Si₆₁La₃₉ oxide", "family": "optical oxide films and glasses", "design": {"base": "Si", "second": "La", "second_percent": 39, "third": null, "third_percent": 0, "fourth": null, "fourth_percent": 0}, "nominal_atomic_percent": {"La": 13.9, "O": 64.35, "Si": 21.75}, "method": "One cell of this glass, which learned potentials quenched from the melt and DFT then relaxed. One cell's values scatter about the glass's. Springs kept the hot anions from pairing. So fast a quench leaves more disorder than a real glass has, and the composition may really crystallise or unmix. VASP then calculated the cells in r²SCAN+rVV10 at one k-point, without spin. A learned potential proposes how the ions follow a strain or a field, and directions in which it slides are pinned. That can leave one cell's modulus a fifth too high. The moduli are Voigt's averages, an upper bound. Neighbours are counted within 1.32 times the cation's usual distance to its three nearest anions, and their means are over the cations. The mean bond length averages each kind of bond's median. The formation energy is from the elements' crystals and molecules, with no correction. The electrons' responses are plain r²SCAN's. The spectrum is of independent electrons on a finer mesh, with the empty bands raised by HSE06's shift. Tauc's line is fitted where α is 30,000 to 200,000 per cm, and no gap is given where it ends well below the cells' lowest transitions. The index is at 633 nm, from ε∞ in a finite field, with that spectrum's dispersion.", "check_against_measurements": {"summary": "Against measurements on dense films and bulk glasses of oxides and oxynitrides, this method's mean error, and its root-mean-square error in a change, were: density 1% low and 5% (45 cases); Young's modulus 18% low and 21% (29 cases); index 1% high and 3% (34 cases); dielectric constant κ 3% low and 37% (76 cases); Tauc gap 13% low and 23% (31 cases, and 1 with no value). Over amorphous materials of all sorts, they were 1% high and 2% for 50 bond lengths, and 1% high and 13% for 53 coordination numbers. No formation energy or thermal conductivity was compared.", "properties": {"density": {"bar": "met", "least_change_taken_as_resolved": "12%"}, "Young's modulus": {"bar": "missed, with an error in a change of 21% (23% among films), against a bar of 11% and 64% for predicting no change", "least_change_taken_as_resolved": "26%"}, "refractive index": {"bar": "missed, with an error in a change of 4.1% among films, against a bar of 3.5% and 19% for predicting no change", "least_change_taken_as_resolved": "7%"}, "dielectric constant κ": {"bar": "missed, with an error in a change of 37% (45% among films), against a bar of 15% and 90% for predicting no change", "least_change_taken_as_resolved": "57%"}, "Tauc gap": {"bar": "missed, with an error in a change of 23%, against a bar of 9% and 39% for predicting no change", "least_change_taken_as_resolved": "26%"}, "mean bond length": {"bar": "missed, with an error in a change of 2.7% among films, against a bar of 2% and 22% for predicting no change", "least_change_taken_as_resolved": "4%"}, "mean coordination number": {"bar": "missed, with an error in a change of 13% (15% among films), against a bar of 10% and 69% for predicting no change", "least_change_taken_as_resolved": "17%"}}}, "known_limit": "In the comparison with measurements, five of nine films with much La or Zr had a calculated κ of 1.6 to 1.8 times the measured one, though two of LaLuO₃ had a third too little. So a rise in κ that comes from adding either may not be real.", "atoms_in_the_cell": {"La": 14, "O": 65, "Si": 22}, "density_g_per_cm3": 4.142, "youngs_modulus_gpa": 77.915, "mean_coordination": 5.167, "mean_bond_length_angstrom": 2.08, "formation_energy_ev_per_atom": -3.32, "static_dielectric_constant": 12.087, "refractive_index": 1.738, "tauc_gap_ev": 6.79, "bulk_modulus_gpa": 62.348, "shear_modulus_gpa": 30.16, "electronic_dielectric_constant": 2.973, "hse06_gap_between_levels_at_gamma_ev": 6.065, "failures": [], "structure_from_the_learned_potential": {"cubic_cell_side_angstrom": 11.313, "positions_angstrom": {"La": [[5.41, 1.905, 0.299], [5.078, 5.027, 5.893], [1.774, 2.602, 1.991], [4.826, 10.937, 3.679], [2.202, 5.817, 9.858], [0.093, 9.318, 8.899], [4.655, 5.354, 1.679], [9.29, 0.148, 0.723], [9.063, 7.24, 0.079], [3.845, 10.55, 9.216], [8.839, 3.632, 5.52], [9.112, 7.737, 5.256], [1.259, 5.508, 4.964], [11.164, 0.682, 5.183]], "O": [[1.744, 2.014, 4.684], [8.201, 4.661, 10.675], [6.946, 11.206, 5.534], [7.07, 11.037, 0.08], [1.535, 9.686, 1.452], [2.546, 8.712, 6.405], [3.944, 1.621, 9.596], [8.777, 8.958, 9.803], [4.513, 10.898, 0.172], [10.98, 6.245, 2.395], [7.576, 4.2, 8.015], [0.899, 1.502, 0.241], [7.361, 1.817, 7.226], [0.722, 2.031, 8.963], [3.694, 3.44, 0.993], [4.33, 6.427, 10.785], [8.669, 9.078, 1.479], [4.683, 9.091, 4.933], [6.745, 6.866, 0.412], [2.844, 0.356, 2.579], [0.89, 4.911, 0.352], [6.491, 3.994, 1.216], [5.727, 1.688, 2.84], [6.939, 8.785, 7.702], [10.547, 0.06, 10.099], [1.659, 11.059, 9.513], [1.934, 7.149, 1.181], [9.527, 5.828, 8.899], [0.581, 6.998, 8.339], [1.657, 9.996, 4.178], [5.957, 9.344, 1.806], [0.404, 4.511, 8.225], [9.073, 4.752, 1.621], [8.465, 2.279, 0.797], [5.596, 8.841, 10.456], [11.197, 8.279, 11.215], [3.093, 4.088, 8.849], [7.005, 6.452, 6.436], [0.164, 0.312, 2.749], [10.693, 2.575, 6.687], [6.689, 2.483, 9.794], [6.307, 6.686, 9.069], [2.259, 8.545, 10.292], [5.153, 3.182, 7.696], [7.563, 10.816, 3.083], [8.255, 10.863, 7.894], [9.547, 8.565, 7.424], [3.495, 6.65, 5.031], [0.479, 10.144, 6.528], [5.528, 11.246, 7.788], [7.435, 8.19, 3.722], [6.634, 3.336, 4.938], [10.807, 3.91, 3.664], [10.378, 5.703, 6.369], [9.401, 10.199, 4.879], [2.011, 5.099, 2.758], [4.709, 7.476, 7.152], [2.933, 1.866, 7.18], [2.906, 4.066, 5.831], [0.421, 7.8, 5.054], [4.369, 1.933, 4.974], [8.932, 1.408, 4.53], [9.69, 3.168, 9.065], [8.931, 5.619, 4.074], [4.697, 4.172, 3.671]], "Si": [[8.252, 11.253, 4.523], [8.702, 4.431, 9.185], [5.453, 2.771, 3.975], [6.948, 0.222, 7.163], [1.213, 9.119, 5.524], [6.302, 7.331, 7.576], [8.023, 3.806, 0.781], [2.933, 2.45, 5.652], [5.729, 7.18, 10.53], [1.091, 5.828, 1.644], [8.379, 9.282, 8.279], [6.645, 2.83, 8.274], [10.846, 5.881, 7.89], [3.894, 8.027, 5.791], [11.06, 3.002, 8.19], [1.428, 8.499, 0.363], [1.514, 10.742, 2.678], [5.857, 10.017, 0.289], [3.691, 2.674, 8.423], [0.659, 0.874, 10.108], [7.468, 9.218, 2.54], [9.929, 5.065, 2.953]]}}, "structure_relaxed_by_dft": {"cubic_cell_side_angstrom": 11.303, "positions_angstrom": {"La": [[5.356, 1.905, 0.289], [5.092, 5.034, 5.903], [1.71, 2.607, 1.997], [4.804, 10.938, 3.694], [2.173, 5.787, 9.866], [0.083, 9.295, 8.884], [4.638, 5.328, 1.658], [9.258, 0.136, 0.683], [9.046, 7.203, 0.089], [3.834, 10.524, 9.201], [8.843, 3.611, 5.51], [9.124, 7.732, 5.249], [1.273, 5.507, 4.965], [11.173, 0.67, 5.172]], "O": [[1.735, 2.055, 4.66], [8.195, 4.677, 10.655], [6.948, 11.19, 5.535], [7.038, 11.028, 0.082], [1.507, 9.657, 1.458], [2.566, 8.739, 6.422], [3.924, 1.606, 9.586], [8.785, 8.959, 9.814], [4.478, 10.882, 0.181], [10.969, 6.266, 2.393], [7.542, 4.219, 7.992], [0.95, 1.43, 0.242], [7.359, 1.823, 7.227], [0.718, 2.06, 8.99], [3.659, 3.418, 1.006], [4.305, 6.408, 10.762], [8.659, 9.059, 1.477], [4.709, 9.089, 4.944], [6.712, 6.843, 0.443], [2.847, 0.354, 2.572], [0.864, 4.885, 0.379], [6.483, 3.961, 1.2], [5.731, 1.685, 2.841], [6.923, 8.793, 7.728], [10.547, 0.048, 10.08], [1.645, 11.047, 9.415], [1.96, 7.127, 1.156], [9.513, 5.848, 8.879], [0.6, 6.999, 8.31], [1.664, 9.993, 4.178], [5.942, 9.338, 1.818], [0.408, 4.517, 8.225], [9.043, 4.802, 1.601], [8.541, 2.305, 0.797], [5.577, 8.821, 10.459], [11.201, 8.21, 11.189], [3.084, 4.082, 8.841], [7.011, 6.459, 6.438], [0.168, 0.321, 2.754], [10.719, 2.57, 6.672], [6.679, 2.507, 9.798], [6.325, 6.67, 9.08], [2.267, 8.568, 10.272], [5.134, 3.167, 7.684], [7.557, 10.809, 3.08], [8.248, 10.865, 7.901], [9.528, 8.556, 7.423], [3.492, 6.653, 5.056], [0.471, 10.136, 6.523], [5.515, 11.245, 7.782], [7.44, 8.177, 3.729], [6.637, 3.333, 4.951], [10.822, 3.888, 3.582], [10.374, 5.686, 6.354], [9.402, 10.171, 4.864], [2.029, 5.112, 2.763], [4.714, 7.472, 7.171], [2.907, 1.863, 7.162], [2.917, 4.084, 5.848], [0.453, 7.779, 5.067], [4.359, 1.951, 4.967], [8.939, 1.399, 4.538], [9.659, 3.185, 9.018], [8.934, 5.585, 4.079], [4.718, 4.189, 3.669]], "Si": [[8.25, 11.233, 4.52], [8.676, 4.453, 9.157], [5.46, 2.775, 3.975], [6.941, 0.228, 7.162], [1.228, 9.115, 5.527], [6.312, 7.328, 7.59], [8.023, 3.811, 0.765], [2.926, 2.47, 5.642], [5.715, 7.158, 10.532], [1.092, 5.831, 1.653], [8.371, 9.283, 8.292], [6.63, 2.835, 8.269], [10.837, 5.886, 7.878], [3.907, 8.033, 5.808], [11.052, 3.008, 8.184], [1.434, 8.482, 0.352], [1.516, 10.73, 2.671], [5.825, 10.004, 0.299], [3.671, 2.661, 8.409], [0.672, 0.856, 10.085], [7.459, 9.208, 2.543], [9.922, 5.064, 2.932]]}}, "run_times": ["melt and quench on the learned potential PET-MAD-S 1.6, 6 runs (101 atoms): 4,089 to 7,186 s each on 4 vCPUs (AMD EPYC, Intel Xeon).", "r²SCAN+rVV10 relaxation in VASP, 6 runs (101 atoms): 298 to 804 s each on 16 vCPUs (Intel Xeon).", "r²SCAN response to a field in VASP, 4 runs (101 atoms): 1,411 to 2,591 s each on 16 vCPUs (AMD EPYC, Intel Xeon).", "r²SCAN+rVV10 force constants in VASP, 4 runs (101 atoms): 928 to 1,585 s each on 16 vCPUs (AMD EPYC, Intel Xeon).", "r²SCAN+rVV10 elastic constants in VASP, 6 runs (101 atoms): 877 to 2,044 s each on 16 vCPUs (AMD EPYC, Intel Xeon).", "HSE06 levels in VASP, 4 runs (101 atoms): 249 to 333 s each on 16 vCPUs (AMD EPYC, Intel Xeon).", "r²SCAN optical spectrum in VASP, 4 runs (101 atoms): 681 to 1,218 s each on 16 vCPUs (AMD EPYC)."]}